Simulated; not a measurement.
{"formula": "YbY2S4", "space_group": "I-42d", "property": "spin–orbit splittings at the band edges", "method": {"name": "r²SCAN with spin–orbit coupling", "program": "dft", "known_error": "In our tests on 11 semiconductors with no atom heavier than tellurium, r²SCAN's split-off energies were typically 5% under the measured ones (in Carrier and Wei, arXiv:cond-mat/0403409), while its gaps are usually too narrow, and its spin splittings have had only one test against measurement (Sakano et al., arXiv:1205.3005)."}, "notes": ["The bands, and so the gap, were made self-consistent with spin–orbit coupling, with no atom moved.", "The remaining notes are on the crystal's structure and ground state.", "r²SCAN binds trivalent Yb too weakly, by about 0.6 eV for each Yb atom beyond its usual error, and divalent YbCl₂ by 0.4, in our tests against measurement.", "r²SCAN puts ytterbium's filled 4f states too high, so the real gap may be much wider than r²SCAN's.", "The ground state's two gaps alone don't show whether spin–orbit coupling has inverted the bands.", "With spin–orbit coupling a gap in r²SCAN is usually too narrow, unless the bands are inverted, so it needn't be nearer the real one than the gap without."], "caution": "The crystal's structure or ground state is in some doubt; see the notes after the results.", "structure": {"cell": {"a": 8.348, "c": 8.332}, "sites": [["Yb", "4a", 0, 0, 0], ["Y", "8d", 0.3727, 0.25, 0.125], ["S", "16e", 0.0703, 0.1802, 0.3083]], "relaxed_in": "r²SCAN", "starting_structure": "a calculated one from the Alexandria database"}, "values": {"r²SCAN_gap_without_the_coupling_eV": 0.37, "r²SCAN_gap_with_the_coupling_eV": 0.08, "valence_top_at": "Γ", "conduction_bottom_at": "Γ", "valence_spin_splitting_meV": 0, "valence_spin_splitting_coefficient_α_eV_Å": "under 0.05", "conduction_spin_splitting_meV": 0, "conduction_spin_splitting_coefficient_α_eV_Å": "under 0.05"}, "ground_state": {"method": "r²SCAN", "program": "dft", "energy_above_hull_meV_per_atom": 34, "magnetic_order": "none"}, "notes_on_the_results": {"notes": ["Without the coupling, neither edge is a threefold level that lies clear of the other bands, so no split-off energy is given.", "Spins at the valence edge: the band's two branches lie within 1 meV of each other. Near Γ they have no splitting that is linear in k, or one with a coefficient under 0.05 eV Å. The fit gives about 0.013, which is too small to be resolved here.", "Spins at the conduction edge: the band's two branches lie within 1 meV of each other. Near Γ they have no splitting that is linear in k, or one with a coefficient under 0.05 eV Å. The fit gives about 0.044, which is too small to be resolved here.", "The remaining notes are on the crystal's structure and ground state.", "Another structure of this formula, one built by analogy in space group Pnma, lies 32 meV per atom below the crystal."]}, "run_times": {"this_property": ["r²SCAN+SOC single point with band energies (14 atoms, 4×4×4 k-mesh, with a search for the band edges over many further k-points): 50 s on 16 vCPUs (Intel Xeon)."]}}